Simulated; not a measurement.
{"formula": "MnNi5Pt6", "space_group": "Cmmm", "property": "orbital make-up of the electronic states", "method": {"name": "r²SCAN, with Löwdin's projections of the states", "program": "our DFT code", "known_error": "In our tests on 61 crystals, our DFT code and VASP agreed within 0.05 eV on a centre and 1 point on a share nine times in ten, but another choice of orbitals often changes a share by 10 to 60% of itself, and typically moves a centre by 0.1 eV, or by 0.3 for an early metal's d and 0.7 for a metal's p."}, "notes": ["Our DFT code projects the states on free atoms' orbitals, made orthogonal by Löwdin's method, and our own script averages over energy, so counts and shares are approximate.", "A shell's centre is the mean energy of the middle 80% of its filled states, over all its element's atoms, and its marks are the means around their 10% and 90% points. Its count includes its share of the bonds, so a formally empty shell has one too.", "Energies are from the Fermi level, and states are counted down to −12 eV. A shell may have gaps between its marks, so its centre is a mean and needn't be a level. Weight in a distant band can pull a mark far out, and the centre too.", "Densities of states are of both spins, and are converged to about 5%, except beside narrow peaks and in dips. Those at the Fermi level are averaged over about 0.1 eV, so beside a steep edge they take in its tail.", "The rest of the states lies in shells that aren't named, such as most elements' outer s, or in no orbital, as between the atoms. Most metals' empty p shells aren't projected on, so their neighbours' counts and shares take in part of that weight.", "These states are calculated without spin–orbit coupling, which would split Pt 5d.", "The remaining notes are on the crystal's structure and ground state.", "r²SCAN can give a metal moments that are too large, or that the real one lacks, and can choose the wrong order."], "values": {"filled_shells": {"Mn 3d": {"electrons_per_atom": 5.5, "centre_eV": -2.78, "lower_mark_eV": -5.2, "upper_mark_eV": -0.8}, "Ni 3d": {"electrons_per_atom": 8.7, "centre_eV": -2.09, "lower_mark_eV": -4.4, "upper_mark_eV": -0.6}, "Pt 5d": {"electrons_per_atom": 9.0, "centre_eV": -3.65, "lower_mark_eV": -5.9, "upper_mark_eV": -1.0}}, "states_at_the_fermi_level_per_eV_per_atom": 0.88, "mean_states_per_eV_per_atom_in_ranges_from_the_fermi_level": {"−1.5 to 0 eV": 1.54, "−0.3 to 0 eV": 0.82, "0 to 0.3 eV": 0.91, "0 to 1.5 eV": 0.56}, "shares_at_the_fermi_level_percent": {"Ni 3d": 59, "Pt 5d": 28, "Mn 3d": 3, "the rest": 11}, "states_at_the_fermi_level_per_eV_per_atom_of_its_element": {"Mn 3d": 0.27, "Ni 3d": 1.24, "Pt 5d": 0.5}}, "structure": {"cell": {"a": 3.843, "b": 11.513, "c": 7.261}, "sites": [["Mn", "2a", 0, 0, 0], ["Ni", "2d", 0, 0, 0.5], ["Ni", "4i", 0, 0.3331, 0], ["Ni", "4j", 0, 0.3349, 0.5], ["Pt", "4l", 0, 0.5, 0.2566], ["Pt", "8n", 0, 0.1679, 0.2518]], "relaxed_in": "r²SCAN", "starting_structure": "a calculated one from the Alexandria database"}, "ground_state": {"method": "r²SCAN", "program": "our DFT code", "energy_above_hull_meV_per_atom": 13, "magnetic_order": "ferromagnetic"}, "notes_on_the_results": {"notes": ["Within 1.5 eV of the Fermi level the density of states, per eV and atom and averaged over about 0.1 eV, is highest (2.23) at −1.30 eV. Within 1.5 eV of the Fermi level it is lowest (0.26) at the upper end of that range."]}, "run_times": {"this_property": ["Our DFT code, r²SCAN single point with density of states (12 atoms, 500 k-points, 2,916-point k-mesh for the density of states, spin-polarised): 2.4 min on 16 vCPUs (AMD EPYC)."]}}